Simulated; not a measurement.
{"formula": "In1.25Al0.75O3", "space_group": "R-3c", "property": "random alloy", "of": {"alloy": "(In1-xAlx)2O3", "x": 0.375}, "method": {"name": "r²SCAN on a special quasirandom cell of 120 atoms, at 0 K and without the entropy of mixing; the gap is HSE06's without spin–orbit coupling, self-consistent on one k-point, plus what a dense mesh adds in the end members, and with degenerate band edges averaged", "program": "The DFT code, and icet 4.0 for the arrangement", "known_error": "In our tests on 31 oxides and halides of Zn, Cd, Ga, In, Ge, Sn or Sb, HSE06's gap was nearly always narrower than the measured one, by 0.55 eV on average."}, "notes": ["The distances are means over each shared site's 6 nearest atoms.", "The formation energy is relative to fcc Al, tetragonal In and O₂ molecules.", "Coordinates of k are in the reciprocal axes of the conventional cell."], "caution": "Some of these results are doubtful; see the notes after them.", "values": {"band_gap_eV": 3.57, "band_gap_with_spin_orbit_eV": 3.57, "gap_type": null, "bowing_at_this_x_eV": null, "end_members_gaps_in_this_structure_eV": {"In2O3": 2.74, "Al2O3": 8.1}, "mixing_energy_meV_per_atom": 90.9, "interaction_parameter_eV_per_shared_site": 0.969, "formation_energy_eV_per_atom": -2.293, "density_g_per_cm3": 6.31, "volume_Å3_per_atom": 11.14, "volume_above_vegards_law_percent": 1.1, "mean_nearest_neighbour_distances_Å": {"In–O": 2.18, "Al–O": 1.99}}, "structure": {"cell": {"a": 5.242, "c": 14.045}, "sites": [[{"In": 0.625, "Al": 0.375}, "12c", 0, 0, 0.1428], ["O", "18e", 0.301, 0, 0.25]], "relaxed_in": "r²SCAN", "starting_structure": "one between the relaxed In2O3 and Al2O3, both begun in the structure of In2O3, which is a measured one from the Crystallography Open Database"}, "ground_state": {"method": "r²SCAN", "program": "dft", "energy_above_hull_meV_per_atom": 104}, "notes_on_the_results": {"notes": ["The valence top has only 20% of its weight near k = (0.29, 0.01, 0.36), unlike an end member's, so the gap counts as neither direct nor indirect. It may be narrower in a larger cell.", "The bowing has no value, since a band edge is unlike the end members'. Taken as they stand, the gaps would give 5.37 eV.", "That figure is of the gap from near k = (0.29, 0.01, 0.36) to Γ, which is 2.74 eV in In2O3 and 8.30 in Al2O3.", "Among measured and predicted phases the hull is of In2O3 (Ia-3) and Al2O3 (R-3c), and lies 13 meV per atom below the end members in this structure, from which the mixing energy is taken.", "The structure is the supercell's average, in In2O3's symmetry, and the atoms lie up to 0.39 Å from its sites. A learned potential took the relaxation's first steps, and DFT finished it."]}, "run_times": {"this_property": ["r²SCAN single point, 2 runs (10 atoms): 4 s (7×7×7 k-mesh) and 5 s (4×4×4 k-mesh, spin-polarised) on 4 vCPUs (AMD EPYC).", "r²SCAN relaxation (10 atoms, 4×4×4 k-mesh, 4 steps): 4 s on 4 vCPUs (AMD EPYC).", "r²SCAN single point with band energies, 3 runs (10 atoms, 4×4×4 k-mesh): from 4 s (bands at 21 k-points) to 7 s (bands at 19 k-points) on 4 vCPUs (AMD EPYC), summing to 16 s.", "The learned potential PET-MAD, first guess at the structure, which DFT may not use (10 atoms): 11 s on 4 vCPUs (Intel Xeon).", "r²SCAN single point, 4 runs (10 atoms): from 6 s (100 k-points, spin-polarised) to 10 s (96 k-points) on 4 vCPUs (Intel Xeon), summing to 31 s.", "r²SCAN relaxation (10 atoms, 100 k-points, 5 steps): 8 s on 4 vCPUs (Intel Xeon).", "r²SCAN relaxation (120 atoms, 2×2×2 k-mesh, 5 steps): 74 s on 16 vCPUs (Intel Xeon).", "r²SCAN single point with band energies, 4 runs (10 atoms): from 4 s (12 k-points, bands at 3 k-points) to 8 s (100 k-points, bands at 101 k-points) on 4 vCPUs (Intel Xeon), summing to 22 s.", "r²SCAN single point with band energies (120 atoms, 1 k-point, bands at 10 k-points): 75 s on 16 vCPUs (Intel Xeon).", "The learned potential PET-MAD, relaxations of the shaken end members, with the choice of their supercell (120 atoms): 38 s on 4 vCPUs (Intel Xeon).", "HSE06 single point with band energies, 4 runs (10 atoms, bands at 3 k-points): from 10 s (4×4×4 k-mesh) to 25 s (12 k-points) on 16 vCPUs (Intel Xeon), summing to 67 s.", "icet and the learned potential PET-MAD, search for a special quasirandom structure, and its relaxation to start DFT from (120 atoms): 1.7 min on 4 vCPUs (AMD EPYC).", "r²SCAN+SOC single point with band energies, 2 runs (10 atoms, 12 k-points, bands at 3 k-points): 7 to 12 s each on 4 vCPUs (Intel Xeon).", "HSE06 single point with unfolded bands (120 atoms, 1 k-point, bands at 3 k-points): 27 min on 16 vCPUs (Intel Xeon).", "Together these used 8.5 vCPU-hours.", "Its runs, timed or not, include those on its pure end members."]}}